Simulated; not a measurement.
{"formula": "Ag2NiPdO4", "space_group": "P2/m", "property": "orbital make-up of the electronic states", "method": {"name": "r²SCAN+U (U = 2.4 eV on Ni), with Löwdin's projections of the states", "program": "our DFT code", "known_error": "In our tests on eleven compounds of Cr to Ni, VASP's U, which acts on other orbitals than our DFT code's, gave the d states 1 to 9 points more of the valence edge, in one made the lowest empty state another band's, and moved the d states' centre up by up to 0.4 eV and the anion's p down by up to 0.6 in the five where those were compared, while another choice of orbitals often changes a share by 10 to 60% of itself."}, "notes": ["Our DFT code projects the states on free atoms' orbitals, made orthogonal by Löwdin's method, and our own script averages over energy, so counts and shares are approximate.", "A shell's centre is the mean energy of the middle 80% of its filled states, over all its element's atoms, and its marks are the means around their 10% and 90% points. Its count includes its share of the bonds, so a formally empty shell has one too.", "What a shell has below the lowest energy that is counted, as in the 2s bands of N, O and F, is left out, so its count can be short.", "Energies are from the Fermi level, and states are counted down to −12 eV. A shell may have gaps between its marks, so its centre is a mean and needn't be a level. Weight in a distant band can pull a mark far out, and the centre too.", "The U lowers the filled states of the shell that it acts on and raises the empty ones, so these figures depend on its size.", "Densities of states are of both spins, and are converged to about 5%, except beside narrow peaks and in dips. Those at the Fermi level are averaged over about 0.1 eV, so beside a steep edge they take in its tail.", "The rest of the states lies in shells that aren't named, such as most elements' outer s, or in no orbital, as between the atoms. Most metals' empty p shells aren't projected on, so their neighbours' counts and shares take in part of that weight.", "The remaining notes are on the crystal's structure and ground state.", "r²SCAN+U can choose the wrong magnetic order, or give one to a crystal that really has none."], "caution": "The crystal's structure or ground state is in some doubt; see the notes after the results.", "structure": {"cell": {"a": 5.28, "b": 3.045, "c": 6.454, "beta": 106.17}, "sites": [["Ag", "1a", 0, 0, 0], ["Ag", "1e", 0.5, 0.5, 0], ["Ni", "1f", 0, 0.5, 0.5], ["Pd", "1g", 0.5, 0, 0.5], ["O", "2m", 0.1158, 0, 0.3347], ["O", "2n", 0.3975, 0.5, 0.664]], "relaxed_in": "r²SCAN+U (U = 2.4 eV on Ni)", "starting_structure": "a calculated one, made by putting other elements into a structure from the Materials Project or the Crystallography Open Database and relaxing it with the learned potential PET-OMat"}, "values": {"filled_shells": {"Ag 4d": {"electrons_per_atom": 9.7, "centre_eV": -4.06, "lower_mark_eV": -5.6, "upper_mark_eV": -2.4}, "Ni 3d": {"electrons_per_atom": 8.2, "centre_eV": -3.25, "lower_mark_eV": -6.1, "upper_mark_eV": -1.6}, "Pd 4d": {"electrons_per_atom": 7.9, "centre_eV": -4.8, "lower_mark_eV": -7.6, "upper_mark_eV": -2.1}, "O 2p": {"electrons_per_atom": 5.0, "centre_eV": -4.47, "lower_mark_eV": -7.3, "upper_mark_eV": -1.6}}, "states_at_the_fermi_level_per_eV_per_atom": 0.022, "mean_states_per_eV_per_atom_in_ranges_from_the_fermi_level": {"−1.5 to 0 eV": 0.3, "−0.3 to 0 eV": 0.042, "0 to 0.3 eV": 0.078, "0 to 1.5 eV": 0.31}, "shares_at_the_fermi_level_percent": {"O 2p": 40, "Pd 4d": 23, "Ag 4d": 13, "Ni 3d": 6, "the rest": 18}, "states_at_the_fermi_level_per_eV_per_atom_of_its_element": {"Ag 4d": 0.011, "Ni 3d": 0.011, "Pd 4d": 0.041, "O 2p": 0.018}}, "ground_state": {"method": "r²SCAN+U", "program": "our DFT code", "energy_above_hull_meV_per_atom": 0, "magnetic_order": "antiferromagnetic"}, "notes_on_the_results": {"notes": ["Within 1.5 eV of the Fermi level the density of states, per eV and atom and averaged over about 0.1 eV, is highest (0.68) at the lower end of that range. Within 1.5 eV of the Fermi level it is lowest (0.019) at −0.05 eV.", "The remaining notes are on the crystal's structure and ground state.", "The electrons with a U may settle in several states, and this is the lowest that a search found in this cell.", "The crystal comes out as a metal with its U, which suits insulators: a U favours moments, and an order of charges or orbitals that would open a gap can be missed."]}, "run_times": {"this_property": ["Our DFT code, r²SCAN+U single point with density of states (16 atoms, 7×7×7 k-mesh, 1,872-point k-mesh for the density of states, spin-polarised): 4.4 min on 16 vCPUs (AMD EPYC)."]}}